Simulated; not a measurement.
{"formula": "Zn5Te4S", "space_group": "Imm2", "property": "point defect", "of": {"defect": "Te on Zn's site", "site": ["Zn", "2a", 0, 0, 0]}, "method": {"name": "HSE06 supercell at one k-point, with the atoms held where r²SCAN+rVV10 left them after a search in PBEsol, and corrected for its size", "program": "VASP 6.6.1, with our DFT code for the band gap and the permittivities, and pydefect 0.10.1 for the correction"}, "notes": ["Charges from +4 to −2 were calculated, in a supercell of 50 atoms whose images lie 10.3 Å apart. There, at one mean-value k-point, away from Γ, VASP relaxed 32 defect structures with PBEsol, and then, with r²SCAN+rVV10, the best at each charge that the defect held. A relaxation stops, often at its first step in the second functional, once it is predicted to gain under 4 meV more in the first or 8 meV in the second, and that gain is counted. One that runs out of steps may have up to 50 meV left. The size correction (after Kumagai and Oba) uses a static permittivity of 10.1 to 10.5 by axis. Of three sites it is on the one that is lowest at a charge of +4, by 0.26 and 0.35 eV in PBEsol. Its other charges were started only there, and on another site its levels may differ.", "Only the nearest neighbours are listed, so longer bonds may be left out.", "The remaining notes are on the crystal's structure and ground state.", "The gap in r²SCAN+rVV10 is typically 20 to 30% too narrow, by our tests.", "With spin–orbit coupling a gap in r²SCAN+rVV10 is usually too narrow, so it needn't be nearer the real one than the gap without."], "caution": "Some of these results are doubtful; see the notes after them.", "values": {"host_band_gap_eV": 1.97, "stable_charges": [1, 0, -1, -2], "transition_levels": [{"charges": "+1/0", "above_valence_band_eV": 0.13, "below_conduction_band_eV": 1.84}, {"charges": "0/-1", "above_valence_band_eV": 1.39, "below_conduction_band_eV": 0.57}, {"charges": "-1/-2", "above_valence_band_eV": 1.41, "below_conduction_band_eV": 0.56}]}, "structure": {"cell": {"a": 4.204, "b": 21.059, "c": 5.909}, "sites": [["Zn", "2a", 0, 0, 0], ["Zn", "4d", 0, 0.2007, 0.0522], ["Zn", "4d", 0, 0.4113, 0.0535], ["Te", "4d", 0, 0.0953, 0.2894], ["Te", "4d", 0, 0.3048, 0.2916], ["S", "2b", 0, 0.5, 0.2928]], "relaxed_in": "r²SCAN+rVV10", "starting_structure": "a calculated one, made by putting other elements into a structure from the Materials Project or the Crystallography Open Database and relaxing it with the learned potential PET-OMat"}, "ground_state": {"method": "r²SCAN+rVV10", "program": "our DFT code", "energy_above_hull_meV_per_atom": 30, "magnetic_order": "none"}, "notes_on_the_results": {"notes": ["VASP then ran HSE06 on five of the defect's structures and on the perfect cell, with the atoms held. Those are the states that were stable in r²SCAN or might become so, and the hybrid hasn't tested any other charge. The valence-band top is the perfect cell's highest level, moved by r²SCAN's step from its k-point to the true top, and the gap of 2.0 eV is HSE06's by our DFT code. These values leave out spin–orbit coupling, which narrows the ground state's gap by 0.16 eV.", "As the Fermi level rises through the gap, the defect's charge goes from +1 to 0, then −1, then −2. (+1/0) lies 0.13 eV above the valence-band top and 1.84 eV below the conduction-band bottom. (0/−1) lies 1.39 eV above the valence-band top and 0.57 eV below the conduction-band bottom. (−1/−2) lies 1.41 eV above the valence-band top and 0.56 eV below the conduction-band bottom.", "Counting from the valence-band top, the study from r²SCAN+rVV10's energies, in the same gap, has (+1/0) at 0.17 eV; (0/−1) at 1.28 eV; (−1/−2) at 1.38 eV.", "At a charge of +1, with one unpaired electron and 83% of the atoms' spin on two Te, it has 2 S at 2.68 Å and 2 Te at 2.84 to 3.29 Å, where Zn had 2 S at 2.43 Å and 2 Te at 2.64 Å, and lies 0.6 Å off the site. At a charge of 0, it has 1 S at 2.70 Å and 2 Te at 2.86 Å, where Zn had 2 S at 2.43 Å and 2 Te at 2.64 Å (of which 1 S is now 3.62 Å away), and lies 0.9 Å off the site, and one S atom has moved 0.7 Å away from the defect's site. At a charge of −1, with one unpaired electron and 55% of the atoms' spin on one Te, it has 1 S at 2.61 Å and 2 Te at 2.90 to 3.23 Å, where Zn had 2 S at 2.43 Å and 2 Te at 2.64 Å (of which 1 S is now 3.63 Å away), and lies 1.1 Å off the site, and one S atom has moved 1.0 Å away from the defect's site. At a charge of −2, it has 1 S at 2.47 Å, 1 Zn at 2.58 Å and 1 Te at 3.16 Å, where Zn had 2 S at 2.43 Å and 2 Te at 2.64 Å (of which 1 Te is now 3.56 Å away and 1 S is now 3.72 Å away), and lies 1.5 Å off the site, and one S atom has moved 1.4 Å away from the defect's site.", "The charge −1 is stable by only 0.01 eV, which is within this method's error, so it may not be stable at all."], "on_the_method": {"known_error": "This sort of defect wasn't checked systematically, but donors' levels deeper than 0.1 eV were 0.3 eV from measured ones on average, and anion vacancies' 0.5 eV."}}, "run_times": {"this_property": ["Our DFT code, r²SCAN single point, 2 runs (10 atoms): 11 s (40 k-points) and 23 s (200 k-points) on 4 vCPUs (AMD EPYC).", "Our DFT code, r²SCAN single point with band energies, 3 runs (10 atoms): from 10 s (40 k-points, bands at 8 k-points) to 23 s (40 k-points, bands at 60 k-points) on 4 vCPUs, summing to 46 s.", "Our DFT code, HSE06 single point with band energies (10 atoms, 48 k-points, bands at 1 k-point): 91 s on 16 vCPUs (AMD EPYC).", "Our DFT code, r²SCAN DFPT Γ-point phonons, permittivity and Born charges with their ground state (10 atoms, 64 k-points, 432-point k-mesh for the density and further k-points of its own for the field's response): 7.2 min on 4 vCPUs (Intel Xeon Platinum 8488C).", "pydefect, finite-size charge corrections, 33 runs: 2 to 3 s each on 4 vCPUs, summing to 69 s.", "Its runs, timed or not, include those on the perfect crystal, and the semilocal search for the defect's structures."]}}